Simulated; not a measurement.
{"formula": "Na3Tl3MgCl8", "space_group": "R-3m", "property": "band gap", "method": {"name": "HSE06, without phonons or spin–orbit coupling, but for the values that name the coupling", "program": "dft", "known_error": "In our tests on ten halides of Tl or Pb, HSE06 without spin–orbit coupling missed the measured gap by 0.3 eV on average, either way."}, "notes": ["The change that spin–orbit coupling makes to the gap is from HSE06 made self-consistent with it.", "In our tests on five halides of Tl or Pb, HSE06's gap with the coupling was 0.4 to 1.0 eV narrower than the measured one.", "Coordinates of k are in the reciprocal axes of the conventional cell."], "values": {"band_gap_eV": 3.78, "gap_type": "indirect", "valence_top_at": "zone-boundary point k = (0, 0, 1.5)", "conduction_bottom_at": "Γ", "least_direct_gap_eV": 4.21, "least_direct_gap_at": "zone-boundary point k = (0, 0, 1.5)", "band_gap_with_spin_orbit_eV": 3.62, "least_direct_gap_with_spin_orbit_eV": 4.01}, "structure": {"cell": {"a": 7.976, "c": 22.165}, "sites": [["Na", "9d", 0.5, 0, 0.5], ["Tl", "9e", 0.5, 0, 0], ["Mg", "3b", 0, 0, 0.5], ["Cl", "6c", 0, 0, 0.2359], ["Cl", "18h", 0.152, 0.848, 0.5644]], "relaxed_in": "r²SCAN+rVV10", "starting_structure": "a calculated one from the Alexandria database"}, "ground_state": {"method": "r²SCAN+rVV10", "program": "dft", "energy_above_hull_meV_per_atom": 40, "band_gap_eV": 3.21, "band_gap_with_spin_orbit_eV": 3.05, "magnetic_order": "none"}, "run_times": {"this_property": ["HSE06 single point with band energies, 2 runs (15 atoms, 16 k-points): 17 s (bands at 1 k-point) and 25 s (bands at 2 k-points) on 16 vCPUs (Intel Xeon).", "HSE06+SOC single point with band energies (15 atoms, 16 k-points, bands at 1 k-point): 73 s on 32 vCPUs (Intel Xeon).", "Together these used 50 vCPU-minutes."]}}